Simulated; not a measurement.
{"formula": "Fr2AgCl7", "space_group": "I4/mmm", "property": "spin–orbit splittings at the band edges", "method": {"name": "r²SCAN with spin–orbit coupling", "program": "dft", "known_error": "In our tests on 11 semiconductors with no atom heavier than tellurium, r²SCAN's split-off energies were typically 5% under the measured ones (in Carrier and Wei, arXiv:cond-mat/0403409), while its gaps are usually too narrow, and its spin splittings have had only one test against measurement (Sakano et al., arXiv:1205.3005)."}, "notes": ["The bands, and so the gap, were made self-consistent with spin–orbit coupling, with no atom moved.", "The crystal has an inversion, which with time reversal keeps every level twofold, so no band's spins are split.", "Coordinates of k are in the reciprocal axes of the conventional cell.", "The remaining notes are on the crystal's structure and ground state.", "Nearly all the compounds of Fr from which the hull is built are copies of like elements' compounds, so a missing competing phase is likelier than usual.", "DFT overbinds the Cl₃⁻ ion. In our test of the free ion, Cl⁻ and Cl₂ bind by 1.07 eV in CCSD(T), but by 1.50 in r²SCAN and 1.29 in HSE06. So a crystal that holds it can seem more stable than it is, by about that difference for each ion. In our tests on three salts of Br₃⁻ and I₃⁻, which are measured from the solid halogens, r²SCAN and HSE06 differed by under 0.1 eV, against 0.6 to 0.7 for those of F₃⁻.", "r²SCAN+rVV10 puts Cu's and Ag's filled d levels too high, so such a compound's gap is typically 1 to 2 eV too narrow, and can close."], "structure": {"cell": {"a": 7.634, "c": 10.447}, "sites": [["Fr", "4d", 0, 0.5, 0.25], ["Ag", "2a", 0, 0, 0], ["Cl", "2b", 0, 0, 0.5], ["Cl", "4e", 0, 0, 0.2809], ["Cl", "8h", 0.2155, 0.2155, 0]], "relaxed_in": "r²SCAN+rVV10", "starting_structure": "a guess, made by putting other elements into another crystal's structure, with its cell estimated from like compounds, by learned potentials and a fit to DFT's volumes"}, "values": {"r²SCAN_gap_without_the_coupling_eV": 1.04, "r²SCAN_gap_with_the_coupling_eV": 1.03, "valence_top_at": "zone-boundary point k = (0, 0, 1)", "conduction_bottom_at": "zone-boundary point k = (0.5, 0.5, 0)", "valence_spin_splitting_meV": 0, "valence_spin_splitting_coefficient_α_eV_Å": 0, "conduction_spin_splitting_meV": 0, "conduction_spin_splitting_coefficient_α_eV_Å": 0}, "ground_state": {"method": "r²SCAN+rVV10", "program": "dft", "energy_above_hull_meV_per_atom": 6, "magnetic_order": "none"}, "notes_on_the_results": {"notes": ["Without the coupling, neither edge is a threefold level that lies clear of the other bands, so no split-off energy is given.", "The remaining notes are on the crystal's structure and ground state.", "The crystal's relaxation began in space group C2/m with 10 atoms in the primitive cell, and ended within 0.03 Å of the higher symmetry of space group I4/mmm."]}, "run_times": {"this_property": ["r²SCAN single point, 2 runs (10 atoms): 15 s (3×3×3 k-mesh) and 40 s (5×5×5 k-mesh) on 4 vCPUs (Intel Xeon).", "r²SCAN single point with band energies (10 atoms, 3×3×3 k-mesh, bands at 79 k-points): 9 s on 16 vCPUs (Intel Xeon).", "r²SCAN single point with band energies, 5 runs (10 atoms, 3×3×3 k-mesh): from 15 s (bands at 15 k-points) to 31 s (bands at 27 k-points) on 4 vCPUs (Intel Xeon), summing to 2.0 min.", "r²SCAN+SOC single point with band energies (10 atoms, 3×3×3 k-mesh, with a search for the band edges over many further k-points): 4.8 min on 16 vCPUs (Intel Xeon).", "Together these used 92 vCPU-minutes."]}}